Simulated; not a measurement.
{"formula": "CrRu2Zn", "space_group": "P4/mmm", "property": "optical response and colour of a metal", "method": {"name": "r²SCAN", "program": "dft", "known_error": "In our tests on 21 metals, its reflectance near 633 nm missed the measured one by 4 percentage points in the median, but by 19 to 28 in copper, TiN and AuAl₂, and in an earlier test by 38 in VN."}, "notes": ["The spectrum is that of independent particles, without local fields or spin–orbit coupling. The free electrons' damping isn't calculated, but taken as 0.1 eV. The transitions between bands are smeared by 0.1 eV, and their lifetimes, which would smooth peaks and dips, are left out.", "A reflectance is a flat surface's at normal incidence, and the colour is that of its mirror reflection in daylight. They and ε are means over polarisations. The film is free-standing and has that mean ε, and the sunlight is AM1.5G. The sphere is far smaller than the wavelength, and a value for a range is a mean over photon energy. The dip is the lowest clear local minimum from 390 to 750 nm, and its place is only rough.", "These are the figures of the magnetic order that is given, and can change much with that order. The plasma energy and colour can be far off if the moments are false.", "The lowest plasmon is taken as the first energy at which ε₁ rises through zero with an ε₂ under 2, or under 5 if that zero is sharp. The strongest peak of energy loss can lie far higher. Over 8 eV ε₁ often grazes zero, so the plasmon can be many eV wide, and another zero could have counted. Its energy hasn't been tested against measurement.", "The remaining notes are on the crystal's structure and ground state.", "r²SCAN puts the magnetic metals Cr, Fe and Co too low in energy beside many of their compounds, so one that has been made can seem unstable, most of all where that element is among its competing phases.", "r²SCAN can give a metal moments that are too large, or that the real one lacks, and can choose the wrong order."], "caution": "The crystal's structure or ground state is in some doubt; see the notes after the results.", "structure": {"cell": {"a": 2.922, "c": 6.131}, "sites": [["Cr", "1a", 0, 0, 0], ["Ru", "2h", 0.5, 0.5, 0.2408], ["Zn", "1b", 0, 0, 0.5]], "relaxed_in": "r²SCAN", "starting_structure": "a calculated one from the Alexandria database"}, "values": {"unscreened_plasma_energy_of_free_electrons_eV": 4.86, "least_unscreened_plasma_energy_over_polarisations_eV": 3.06, "polarisation_of_plasmon_and_onset": "across c", "lowest_plasmon_eV": 17.48, "interband_onset_eV": null, "reflectance_percent": {"450 nm": 63, "550 nm": 61, "633 nm": 66, "650 nm": 66}, "permittivity_at_633_nm": {"ε1": -4.0, "ε2": 39}, "dip_in_reflectance": {"wavelength_nm": 520, "reflectance_percent": 59}, "interband_ε2": {"0.5 eV": 47, "0.75 eV": 33, "1 eV": 35, "1.25 eV": 41, "1.5 eV": 49, "2 eV": 38, "3 eV": 27, "5 eV": 7.9}, "plasmonic_quality_−ε1/ε2_at_633_nm": 0.1, "colour_CIELAB": {"L*": 83, "a*": 4, "b*": -1, "C*": 4}, "sunlight_absorbed_by_an_opaque_piece_percent": 35, "daylight_through_a_10_nm_film_percent": 12, "width_of_hyperbolic_range_eV": 0.1, "absorption_of_a_small_sphere_in_water_um2_per_um3": {"400 to 700 nm": 8.3, "700 to 1350 nm": 2.9}, "mean_interband_ε2_from_800_to_2500_nm": 39}, "ground_state": {"method": "r²SCAN", "program": "dft", "energy_above_hull_meV_per_atom": 83, "magnetic_order": "ferromagnetic", "kind_of_order_is_decided_in_this_method": false}, "notes_on_the_results": {"notes": ["The free electrons' plasma energy is 4.86 eV (5.5 across c and 3.1 along c). The plasmon is given for light polarised across c, where the crystal conducts best. That polarisation's ε₁ first rises through zero at 1.09 eV, but with an ε₂ of 34 that is too damped to count as a plasmon. The lowest zero that is sharp, or has little loss, is the plasmon at 17.48 eV.", "Up to 8 eV, the mean ε₂ of the transitions between bands has a local peak of 51 at 1.6 eV. For light polarised across c, the ε₂ of the transitions between bands is already over 1 at 0.3 eV, the lowest energy that is looked at, so no onset is given. A clear window, in which it stays under 1 just above the plasmon, is looked for only where the plasmon lies under 5 eV.", "The absorption of a small sphere of it in water has no strong, clear peak between 0.5 and 5 eV, but rises to 56 μm² per μm³ by 5 eV. The sphere's plasmon needs ε₁ near −3.5 and a small ε₂.", "From 0.54 eV to 0.64 eV the crystal is hyperbolic: ε₁ is negative for one polarisation and positive for another, and in both larger in size than ε₂. The loss matters least at 0.56 eV, where ε is −79 + 70i across c and 26 + 23i along c. Its lower end is set by the positive ε₁, and just beyond it ε is 21 + 23i along c. Its upper end is set by the negative ε₁, and just beyond it ε is −54 + 54i across c.", "The remaining notes are on the crystal's structure and ground state.", "The magnetic order is undecided, since the lowest states are too close to rank with confidence."]}, "run_times": {"this_property": ["r²SCAN single point with independent-particle optics (4 atoms, 4,096 k-points, 64 bands, k·p interpolation between the k-points, spin-polarised): 2.3 min on 4 vCPUs (AMD EPYC)."]}}